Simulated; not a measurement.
{"material": "amorphous Sb₁₉Si₁₂Se₄₁Te₂₈", "nominal_atomic_percent": {"Sb": 19.0, "Se": 41.0, "Si": 12.0, "Te": 28.0}, "how_its_cells_were_made": "A learned potential (a NEP) cooled 6 melts of about 100 atoms (starting temperature 1200 K) at 0.7 K/ps, under 0.3 GPa, and another, PET-MAD, annealed them. VASP, in r²SCAN+rVV10 without spin, then relaxed each glass's atoms and volume at 0 K. The melts were cooled under a load, which was chosen to bring six trial glasses near their measured densities. So fast a quench leaves more disorder than a real glass has, and the composition may really crystallise or unmix.", "cells": 6, "density": {"method": "The volume that VASP's r²SCAN+rVV10 gave after the learned potential's quench.", "known_error": "It was about 4% under the measured density in 32 chalcogenide glasses and films.", "g_per_cm3": 4.8}, "thermal_conductivity": {"method": "Calculated by the harmonic theory of Allen and Feldman, in r²SCAN+rVV10 without spin, by our plane-wave PAW DFT code. That relaxed each cell's atoms again at its volume, to 0.003 eV/Å, and found its force constants by perturbation theory, at 300 eV and Γ. They were interpolated to 4×4×4 wavevectors, with the long-ranged forces of the Born charges. Those forces are left out in cell 4, where the filled and empty levels at that k-point, which may be a defect's, lie within 0.5 eV, and the levels there are smeared by 0.05 eV. A mode's diffusivity sums its couplings to the others by the heat flux, and we gave that sum's delta function a Gaussian's standard deviation of 0.33 to 0.36 meV, which is four spacings of the lower half of the modes. The modes have Bose–Einstein statistics, and the structure is frozen at every temperature. Anharmonicity, the long free paths of sound waves, any electrons' heat and a film's interfaces are left out.", "known_error": "It usually reads low, and it failed its check on changes. For about 35 chalcogenide glasses and films at room temperature, it gave a median of about 0.75 of the measured value, and 0.6 to 1.15 for eight in ten. Most bulk selenides read about 0.7, as did Ge₂Sb₂Te₅, the best-measured film, while one laboratory's films and two Te-rich glasses mostly read high. It followed the changes among bulk Ge–Ga–Se glasses, but among like tellurides it did worse than assuming none. Other temperatures are unchecked, and many such glasses soften or crystallise below 600 K.", "numerical_tests": "In tests on about ten chalcogenide cells, another k-point moved the value at 300 K by up to 4%, and the recommended 500 eV by about 1% at most. Leaving out the Born charges' forces lowered it by 2 to 6%. VASP's force constants, with our own sum, gave 7% more in one cell. Twice the atoms moved GeSe₂'s by −1 ± 3%.", "cautions": ["Some of these results are doubtful; see the notes after them."], "at_300_k_w_per_m_k": 0.131, "its_standard_error_over_the_cells": 0.006, "by_cell_at_300_k_w_per_m_k": {"1": 0.124, "2": 0.142, "3": 0.126, "4": 0.109, "5": 0.148, "6": 0.134}, "thermal_diffusivity_at_300_k_mm2_per_s": 0.109, "by_temperature_w_per_m_k": {"100 K": 0.12, "150 K": 0.126, "200 K": 0.128, "250 K": 0.13, "300 K": 0.131, "400 K": 0.131, "500 K": 0.132, "600 K": 0.132}, "notes_on_the_results": {"cautions": ["In cells 3 and 5, some interpolated modes away from Γ are imaginary, and are left out."]}}, "minimum_thermal_conductivity": {"method": "Cahill and Pohl's formula, for comparison, with the speeds of sound from Voigt's averages of VASP's r²SCAN+rVV10 elastic constants. For those a learned potential proposed how the ions follow a strain.", "known_error": "It reads high. For about 35 chalcogenides, the value at 300 K was a median 1.3 times the measured one, and 1.1 to 2.1 for eight in ten. Such cells' Young's moduli average about 14% under the measured ones, so the speeds are probably a little low.", "longitudinal_and_transverse_speeds_km_per_s": [2.13, 1.15], "at_300_k_w_per_m_k": 0.24, "at_high_temperature_w_per_m_k": 0.24}, "thermodynamics": {"method": "Our harmonic sums over the same r²SCAN+rVV10 modes of our DFT code, at constant volume.", "known_error": "They weren't checked against measurements. They leave out anharmonicity, expansion, the glass transition and the configurational entropy.", "heat_capacity_j_per_g_k": {"100 K": 0.19, "150 K": 0.219, "200 K": 0.234, "250 K": 0.243, "300 K": 0.249, "400 K": 0.255, "500 K": 0.258, "600 K": 0.26}, "vibrational_entropy_at_300_k_j_per_k_and_mole_of_atoms": 43.6, "zero_point_energy_mev_per_atom": 26.3}, "vibrations": {"method": "Our sums over the same harmonic r²SCAN+rVV10 modes and Allen–Feldman diffusivities of our DFT code, with the cells pooled. A participation ratio is 1 where all atoms share a mode's energy equally.", "known_error": "They weren't checked against measurements. In four cells of various glasses, VASP's wavenumbers agreed within about 5 cm⁻¹ (root mean square). So small a cell describes the lowest band poorly, and overstates a localised mode's participation ratio.", "columns": ["per cent of the modes", "their mean diffusivity in mm²/s", "per cent of the conductivity at 300 K", "their mean participation ratio at Γ", "per cent of the infrared intensity at Γ, by the Born charges of cells 1, 2, 3, 5 and 6"], "by_wavenumber_per_cm": {"0 to 50": [20.1, 0.27, 52.6, 0.43, 3.9], "50 to 100": [27.9, 0.124, 33.3, 0.39, 12.2], "100 to 150": [16.2, 0.049, 7.4, 0.21, 14.5], "150 to 200": [15.4, 0.03, 4.3, 0.14, 16.0], "200 to 250": [8.3, 0.012, 0.9, 0.08, 4.9], "250 to 300": [0.1, 0.0, 0.0, 0.02, 0.0], "300 to 350": [1.6, 0.003, 0.0, 0.03, 1.7], "350 to 400": [2.8, 0.021, 0.4, 0.05, 19.8], "400 to 450": [5.1, 0.024, 0.8, 0.05, 21.5], "450 to 500": [2.4, 0.009, 0.1, 0.05, 5.5]}}, "dielectric_response": {"method": "Perturbation theory in r²SCAN+rVV10 by our DFT code, on one shifted k-point, with the ions' part from the harmonic modes at Γ. One soft mode can dominate that part in a cell, so these are medians over cells 1, 2, 3, 5 and 6.", "known_error": "These weren't checked against measurements, and defect levels in a quenched cell's gap can inflate them. In 99 chalcogenide cells the electronic constant was a median 6% above that of a method in VASP, and the static one 9%. In cells 1, 2, 3, 5 and 6, the program warned that the k-points may be too few for this response.", "electronic_dielectric_constant": 10.1, "static_dielectric_constant": 24.7, "mean_born_charges_e": {"Sb": 3.25, "Se": -1.74, "Si": 2.43, "Te": -0.65}}, "run_times": ["r²SCAN+rVV10 relaxation, perturbation theory with a field and Allen–Feldman sums in our DFT code, 5 runs (97 to 103 atoms): 1,006 to 2,951 s each on 16 vCPUs (AMD EPYC).", "r²SCAN+rVV10 relaxation, perturbation theory and Allen–Feldman sums in our DFT code (103 atoms): 3,277 s on 16 vCPUs (AMD EPYC)."]}